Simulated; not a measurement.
{"formula": "MgZn2Se3", "space_group": "Cc", "property": "lattice thermal conductivity", "of": {"temperature_K": 600}, "method": {"name": "the phonons' Boltzmann equation with three-phonon, four-phonon and isotope scattering, and wave-like tunnelling between branches, on forces from r²SCAN", "program": "The DFT code, phono3py 4.13 and FourPhonon 1.3, with our own scripts for the force constants", "known_error": "In our test of r²SCAN near 300 K on 44 crystals that are bonded in three dimensions, it lay typically 13% above single crystals' measured values and 50% above polycrystals', and one in ten was off by a factor of 2."}, "notes": ["Mg and Zn are ordered here on sites with like surroundings, over which a real sample may mix them at random. The conductivity is the ordered model's. Scattering by disorder is left out, so the disordered alloy's may be several times lower, above all where it mixes unlike masses.", "The conductivity is a mean over directions, for the perfect lattice as it is at 0 K, whether or not that survives to this temperature.", "The force constants were fitted to the forces in 142 randomly displaced supercells, with Born charges found by perturbation theory with r²SCAN.", "The strongest bonds set the cubic forces' share, which says little of a loosely held atom.", "The carriers' medians are weighted by the heat that each mode carries, and that of the free path needn't be the product of the other two. These medians follow whichever modes still carry the heat, so more scattering can raise them.", "Branches are counted from the lowest at each wavevector.", "The phonons' mesh has 810 wavevectors, and a listed mode's share of the heat is that of all its equivalent wavevectors together. The modes nearest Γ also stand for the longer waves that the mesh misses, so their shares, and those of the lowest frequencies, depend on the mesh. The four-phonon rates are sampled at random, so the lifetime and share of a mode that is scattered mostly that way can be far off.", "Tunnelling between branches is in the conductivity, and is left out of the shares of the heat and of the medians.", "The grains' walls are taken to scatter every phonon. The values by axis within one grain have the bulk crystal's tunnelling.", "This cell is nearly made up of copies of a smaller one, whose branches it folds together, so tunnelling's share isn't settled. In our test, on structures that a learned potential relaxed and with its forces, practically pure MgO, Si and AlN in cells of 16 to 64 atoms got 11 to 25% less conductivity than in their own cells, and up to 22% of it counted as tunnelling, against under 1%.", "An element's sites are numbered in the order in which the structure lists them.", "Wavevectors q are in the reciprocal axes of the conventional cell.", "The remaining notes are on the crystal's structure and ground state.", "The gap in r²SCAN is typically 20 to 30% too narrow, by our tests."], "values": {"conductivity_W_per_m_K": 5.1, "conductivity_by_axis_W_per_m_K": {"a": 5.3, "b": 4.8, "c": 5.3}, "principal_conductivities_W_per_m_K": [4.8, 5.0, 5.5], "isotopically_pure_conductivity_W_per_m_K": 5.2, "conductivity_in_100_nm_grains_W_per_m_K": 3.0, "conductivity_by_axis_within_one_100_nm_grain_W_per_m_K": {"a": 3.1, "b": 2.8, "c": 3.2}, "frequency_below_which_heat_is_carried_in_100_nm_grains_cm-1": {"50%": 50, "90%": 106}, "percent_of_heat_by_the_lowest_three_branches_in_100_nm_grains": 63, "lattice_thermal_diffusivity_mm2_per_s": 3.0, "isochoric_heat_capacity_MJ_per_m3_K": 1.71, "heat_carriers": {"median_free_path_nm": 70, "median_speed_km_per_s": 2.2, "median_lifetime_ps": 27, "percent_of_heat_capacity_that_carries_half_the_heat": 0.86}, "frequency_below_which_heat_is_carried_cm-1": {"50%": 39, "90%": 90}, "percent_of_heat_by_frequency_cm-1": {"0 to 20": 13, "20 to 40": 40, "40 to 60": 25, "60 to 80": 9, "80 to 100": 6, "100 to 120": 3, "over 120": 4}, "percent_of_heat_by_branch": {"1": 30, "2": 24, "3": 23, "4": 3, "5": 2, "6": 2, "7 to 36": 16}, "modes_that_carry_the_most_heat": [{"branch": 3, "at": "q = (0, 1/5, 1/9)", "equivalent_wavevectors": 4, "frequency_cm-1": 34, "speed_km_per_s": 4.3, "lifetime_ps": 62, "percent_of_heat": 2.7}, {"branch": 3, "at": "q = (1/9, 1/5, 0)", "equivalent_wavevectors": 4, "frequency_cm-1": 34, "speed_km_per_s": 4.4, "lifetime_ps": 59, "percent_of_heat": 2.6}, {"branch": 3, "at": "q = (0, 1/5, 0)", "equivalent_wavevectors": 2, "frequency_cm-1": 25, "speed_km_per_s": 4.5, "lifetime_ps": 93, "percent_of_heat": 2.6}, {"branch": 3, "at": "q = (1/9, 0, −1/9)", "equivalent_wavevectors": 2, "frequency_cm-1": 27, "speed_km_per_s": 4.1, "lifetime_ps": 79, "percent_of_heat": 1.8}, {"branch": 3, "at": "q = (1/9, 0, 0)", "equivalent_wavevectors": 2, "frequency_cm-1": 27, "speed_km_per_s": 4.8, "lifetime_ps": 56, "percent_of_heat": 1.7}, {"branch": 1, "at": "q = (1/9, 1/5, 0)", "equivalent_wavevectors": 4, "frequency_cm-1": 16, "speed_km_per_s": 2.5, "lifetime_ps": 98, "percent_of_heat": 1.4}, {"branch": 1, "at": "q = (1/9, 0, −1/9)", "equivalent_wavevectors": 2, "frequency_cm-1": 17, "speed_km_per_s": 2.5, "lifetime_ps": 150, "percent_of_heat": 1.4}, {"branch": 2, "at": "q = (1/9, 1/5, 0)", "equivalent_wavevectors": 4, "frequency_cm-1": 21, "speed_km_per_s": 2.8, "lifetime_ps": 76, "percent_of_heat": 1.3}], "heat_capacity_weighted_anharmonic_linewidth_percent_of_frequency": 2.4, "that_linewidth_without_four_phonon_scattering_percent": 1.1, "cubic_forces_at_classical_thermal_displacements_percent_of_harmonic": 30, "four_phonon_percent_of_heat_carrying_phonons_scattering": 23, "tunnelling_percent_of_conductivity": null}, "structure": {"cell": {"a": 7.051, "b": 12.238, "c": 7.042, "beta": 109.34}, "sites": [["Mg", "4a", 0, 0.0856, 0], ["Zn", "4a", 0.0007, 0.2527, 0.5005], ["Zn", "4a", 0.0019, 0.4172, 0.0005], ["Se", "4a", 0.37, 0.411, 0.1162], ["Se", "4a", 0.3714, 0.2432, 0.629], ["Se", "4a", 0.3861, 0.0824, 0.1296]], "relaxed_in": "r²SCAN", "starting_structure": "a calculated one from the Alexandria database"}, "ground_state": {"method": "r²SCAN", "program": "dft", "energy_above_hull_meV_per_atom": 13, "magnetic_order": "none"}, "notes_on_the_results": {"notes": ["The direction of the lowest principal value lies along b.", "The conductivity would be 34% higher without four-phonon scattering, and 1% lower in the relaxation-time approximation.", "Our own correction for the longest sound waves, which phono3py's mesh samples poorly, gives 12% of the conductivity.", "Tunnelling isn't calculated again for the mean values without four-phonon scattering, with one isotope of each element and in grains, but is held at 0.21 W/(m K).", "By the fitted force constants, the lowest optical mode at Γ is 55 cm⁻¹, moving the atoms mostly along a, with 54% of its kinetic energy on Se (21% on Se1 and 17% on Se2) and 41% on Zn (20% on Zn1 and 20% on Zn2); and the lowest mode of the waves that double the cell, at q = (0, 0, 1/2), is 42 cm⁻¹, moving the atoms mostly along a, with 57% of its kinetic energy on Se (21% on Se1 and 18% on Se2) and 37% on Zn (19% on Zn2 and 18% on Zn1).", "A separate calculation of its harmonic spectrum, by frozen waves, found no imaginary mode at its own wavevectors."]}, "run_times": {"this_property": ["Drawing of randomly displaced supercells: 2 s on 4 vCPUs (AMD EPYC).", "r²SCAN single point, 140 runs: from 9 s (36 atoms, 9 k-points) to 51 s (60 atoms, 6 k-points) on 16 vCPUs, summing to 48 min.", "r²SCAN single point, 6 runs (36 atoms): from 26 s (6 k-points) to 44 s (2×2×2 k-mesh) on 4 vCPUs (AMD EPYC), summing to 3.4 min.", "r²SCAN DFPT permittivity and Born charges with their ground state (12 atoms, 60 k-points, 5×5×5 k-mesh for the density and further k-points of its own for the field's response): 1.7 min on 16 vCPUs (Intel Xeon).", "phono3py and FourPhonon, phonon Boltzmann transport with three-phonon scattering and randomly sampled four-phonon processes, after a fit of force constants to given forces (12 atoms, 810 three-phonon q-points): 8.5 min on 16 vCPUs (AMD EPYC).", "Together these used 16 vCPU-hours."]}}